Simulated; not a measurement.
{"formula": "Na2HgIn3", "space_group": "Pmm2", "property": "plasma frequency and Fermi velocity", "method": {"name": "r²SCAN", "program": "The DFT code and BoltzTraP2 26.3.1", "known_error": "In our tests on 28 metals, its plasma frequencies missed the measured ones by 13% in the median and were mostly too high, most of all in the magnets Fe and FeSn, at 1.7 and 2.6 times the measured."}, "notes": ["BoltzTraP2 interpolated the bands from 4056 irreducible k-points. The sums over the Fermi surface are at 300 K, without spin–orbit coupling. The plasma frequency is Drude's, unscreened. All electrons are taken to have one mean free path λ, which isn't calculated. Correlations that make electrons heavier are left out."], "values": {"plasma_frequency_eV": 5.37, "rms_fermi_velocity_1e5_m_per_s": 9.47, "resistivity_times_mean_free_path_1e-16_ohm_m2": 17.6, "lowest_plasma_frequency_eV": 3.56, "highest_plasma_frequency_eV": 7.58, "resistivity_times_mean_free_path_along_best_axis_1e-16_ohm_m2": 10.2, "resistivity_times_mean_free_path_along_worst_axis_1e-16_ohm_m2": 31.6}, "structure": {"cell": {"a": 3.484, "b": 5.019, "c": 8.725}, "sites": [["Na", "1a", 0, 0, 0], ["Na", "1b", 0, 0.5, 0.4852], ["Hg", "1c", 0.5, 0, 0.3248], ["In", "1c", 0.5, 0, 0.655], ["In", "1d", 0.5, 0.5, 0.1619], ["In", "1d", 0.5, 0.5, 0.8257]], "relaxed_in": "r²SCAN", "starting_structure": "a calculated one from the Alexandria database"}, "ground_state": {"method": "r²SCAN", "program": "dft", "energy_above_hull_meV_per_atom": 11, "magnetic_order": "none"}, "notes_on_the_results": {"notes": ["The plasma frequency is 7.58 eV along a, 4.05 along b and 3.56 along c, with a root mean square of 5.37. On their own k-mesh, these sums have 0.31 states per eV and atom at the Fermi level.", "The resistivity times λ is 10.2 × 10⁻¹⁶ Ω m² along a, 24.5 along b and 31.6 along c, with a harmonic mean of 17.6."]}, "run_times": {"this_property": ["r²SCAN single point with band energies (6 atoms, 288 k-points, bands at 100 k-points): 28 s on 4 vCPUs (Intel Xeon).", "r²SCAN single point with band energies, 9 runs (6 atoms, 288 k-points): from 11 s (bands at 320 k-points) to 79 s (bands at 2,028 k-points) on 16 vCPUs (Intel Xeon), summing to 4.3 min.", "BoltzTraP2, band interpolation and Boltzmann transport, 4 runs (6 atoms, 6 bands): from 14 s (249 irreducible k-points) to 27 s (100 irreducible k-points) on 4 vCPUs (Intel Xeon), summing to 86 s.", "BoltzTraP2, band interpolation and Boltzmann transport (6 atoms, 6 bands, 4,056 irreducible k-points): 64 s on 32 vCPUs (AMD EPYC).", "Together these used 1.8 vCPU-hours."]}}